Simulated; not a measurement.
{"formula": "Cu2AsF6", "space_group": "C2/c", "property": "band gap", "method": {"name": "HSE06, without phonons or spin–orbit coupling", "program": "dft", "known_error": "In our tests HSE06 and r²SCAN disagreed on which magnets are half-metals, as on Co₂MnSi and Co₂FeSi, and we have no test of one spin's gap against measurement."}, "notes": ["HSE06 exaggerates a metal's splitting of the spins, and can make a half-metal of one that really has no such gap, or no moments.", "The calculation keeps the crystal's symmetry, so it could miss a gap that needs orbitals or charges to order, or atoms to pair.", "The remaining notes are on the crystal's structure and ground state.", "Without a U, r²SCAN+rVV10 can turn an insulating oxide or halide with moments into a metal.", "r²SCAN+rVV10 can give a metal moments that are too large, or that the real one lacks, and can choose the wrong order."], "caution": "The crystal's structure or ground state is in some doubt; see the notes after the results.", "structure": {"cell": {"a": 10.025, "b": 12.371, "c": 4.227, "beta": 114.47}, "sites": [["Cu", "8f", 0.1173, 0.1036, 0.1137], ["As", "4e", 0, 0.389, 0.25], ["F", "8f", 0.0847, 0.2901, 0.1051], ["F", "8f", 0.0979, 0.0928, 0.5958], ["F", "8f", 0.1737, 0.3863, 0.6924]], "relaxed_in": "r²SCAN+rVV10", "starting_structure": "a calculated one from the Alexandria database"}, "values": {"band_gap_eV": 0.0, "gap_of_one_spin_eV": 4.95, "sizes_of_the_largest_moments_within_atomic_spheres_μB": {"Cu": 0.44}}, "ground_state": {"method": "r²SCAN+rVV10", "program": "dft", "energy_above_hull_meV_per_atom": 137, "band_gap_eV": 0.0, "magnetic_order": "ferromagnetic", "kind_of_order_is_decided_in_this_method": false}, "notes_on_the_results": {"notes": ["It is a half-metal in HSE06: the majority spin has a gap of 4.95 eV, with the Fermi level about 2.8 eV above the gap's lower edge.", "In r²SCAN+rVV10 it is a half-metal too.", "The remaining notes are on the crystal's structure and ground state.", "The magnetic order is undecided, since the lowest states are too close to rank with confidence."]}, "run_times": {"this_property": ["HSE06 single point with band energies, 2 runs (18 atoms, 81 k-points, bands at 13 k-points, spin-polarised): 1.7 to 2.0 min each on 16 vCPUs (AMD EPYC).", "PBEsol+U single point, 2 runs (18 atoms, 18 k-points, spin-polarised): 10 to 12 s each on 4 vCPUs (AMD EPYC).", "PBEsol+U search for the lowest filling of the orbitals (18 atoms, 18 k-points, spin-polarised, light settings): 87 s on 4 vCPUs (AMD EPYC).", "Together these used 66 vCPU-minutes."]}}